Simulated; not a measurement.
{"formula": "Pt2FeGa", "space_group": "I4/mmm", "property": "magnetic ground state among collinear orders", "method": {"name": "r²SCAN", "program": "dft", "known_error": "On metals of V to Ni other than oxides and halides in our tests, it told rightly whether a magnet has a net moment or is an antiferromagnet in 82 of 96, made strong magnets' net moments 14% too large on average, and gave moments to 13 of 22 that have no magnetic order. Its competing phases and elements may have used any of our builds. Put on one zero, their energies agreed within 0.13 meV per atom in nine of ten, but about one magnetic run in fifty ended in another state."}, "notes": ["The moments are spins alone, and a site's is that within a sphere whose radius is about 0.4 of its atom's shortest bond.", "The values with spin–orbit coupling rest on a further run, with no atom moved and the spins started along c. All the others leave it out.", "Moments that are too large can reverse the polarisation's sign, as they do in iron.", "r²SCAN puts the magnetic metals Cr, Fe and Co too low in energy beside many of their compounds, so one that has been made can seem unstable, most of all where that element is among its competing phases.", "In our tests r²SCAN made most magnetic metals' net moments too large, a few by over half. A weak moment can be several times too large, and even a large one may not be real."], "caution": "Some of these results are doubtful; see the notes after them.", "structure": {"cell": {"a": 3.926, "c": 7.395}, "sites": [["Pt", "4d", 0, 0.5, 0.25], ["Fe", "2a", 0, 0, 0], ["Ga", "2b", 0, 0, 0.5]], "relaxed_in": "r²SCAN", "starting_structure": "a calculated one from the Alexandria database"}, "values": {"magnetic_order": "ferromagnetic", "kind_of_order_is_decided_in_this_method": true, "net_moment_μB_per_formula_unit": 3.48, "magnetisation_T": 0.71, "site_moments_μB": {"Pt": 0.19, "Fe": 3.23, "Ga": -0.04}, "spin_polarisation_at_fermi_level_percent": -35, "with_spin_orbit": {"sizes_of_spin_moments_μB": {"Pt": 0.18, "Fe": 3.23}, "net_spin_moment_μB_per_formula_unit": 3.48}, "without_it_on_the_same_k_points": {"sizes_of_spin_moments_μB": {"Pt": 0.19, "Fe": 3.23}, "net_spin_moment_μB_per_formula_unit": 3.49}, "list_of_orders": [{"order": "parallel spins", "energy_meV_per_magnetic_atom": 0}, {"order": "spins opposed in half of the Fe–Fe pairs at 3.93 Å, 1/4 at 4.62 Å and none at 7.39 Å", "energy_meV_per_magnetic_atom": 78}, {"order": "spins opposed in all of the Fe–Fe pairs at 3.93 Å, half at 4.62 Å and none at 7.39 Å", "energy_meV_per_magnetic_atom": 78}, {"order": "spins opposed in all of the Fe–Fe pairs at 3.93 Å, half at 4.62 Å and all at 7.39 Å", "energy_meV_per_magnetic_atom": 86}]}, "ground_state": {"method": "r²SCAN", "program": "dft", "energy_above_hull_meV_per_atom": 56}, "notes_on_the_results": {"notes": ["By their coarse meshes of k-points, the list's energies can be several meV off.", "The polarisation is averaged over about 0.1 eV, and is negative since it favours the minority spin.", "This is the lowest state found from eight collinear starts. The list's distances and energies, per Fe, are from rougher runs with fewer k-points, on the structure relaxed from parallel spins. With the two compared states relaxed and with the full k-points, the best other state (spins opposed in all of the pairs at 3.93 Å, half at 4.62 Å and none at 7.39 Å) lies 33 meV per Fe higher. The list leaves out further states, from +149 up.", "The best other state, which lay at +78 meV per Fe in the rougher runs, has relaxed into a structure that differs from the ground state's by a strain of up to 3.5%. A start with parallel spins that is relaxed from there reaches no clearly lower form."]}}